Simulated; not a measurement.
{"formula": "C18H24O2", "space_group": "P-1", "property": "relaxed structure and formation energy", "method": {"name": "r²SCAN+rVV10", "program": "dft", "known_error": "On molecular and organic crystals with hydrogen in our tests, none with a Hubbard U, it put 14 formation energies 0.1 eV per atom below their measured enthalpies, and made volumes 5% too small, on average. Its competing phases and elements may have used any of our builds. Put on one zero, their energies agreed within 0.13 meV per atom in nine of ten, but about one magnetic run in fifty ended in another state."}, "notes": ["The hull is built from a list of measured and predicted phases of these elements, in the same method. Most of those were relaxed by a learned potential and then loosely by DFT, which in a few left the potential's cell as it was.", "The formation energy leaves out zero-point energy, which matters with so much hydrogen.", "The cohesive energy is relative to free atoms, and not to free molecules.", "An organic compound can lie far above the hull and still keep, since its bonds change only over high barriers.", "The groups are judged by their atoms' distances, and leave out bonds to metals.", "A label such as C1 counts that element's sites, in the structure's order.", "The formation energy is relative to graphite, H₂ molecules and O₂ molecules.", "Our list of phases has no other structure of this formula, so none was compared.", "In a crystal of molecules, the gap in r²SCAN+rVV10 was typically 35 to 45% narrower than by G₀W₀ in our tests."], "values": {"formation_energy_eV_per_atom": -0.173, "energy_above_hull_meV_per_atom": 119, "cohesive_energy_eV_per_atom": 4.73, "band_gap_eV": 2.95, "gap_is_direct": false, "least_direct_gap_eV": 2.99, "density_g_per_cm3": 1.28, "volume_Å3_per_atom": 8.02, "magnetic_order": "none", "covalent_groups_of_non_metals_per_formula_unit": {"C18H24O2": 1}, "dimensions_of_bonding": 0, "is_polar": false, "nearest_neighbours_Å": {"C–H": 1.08, "C–O": 1.35, "C–C": 1.37}, "neighbours": {"C1, C3 and C4": "1 H at 1.08 to 1.09 Å and 2 C at 1.37 to 1.41 Å (C–C–C 120 to 122°)", "C2": "3 C (1 at 1.41, 1 at 1.42 and 1 at 1.43 Å)", "C5": "1 O at 1.35 Å and 2 C at 1.38 and 1.43 Å", "C6": "3 H at 1.09 Å and 1 C at 1.52 Å", "C7": "2 H at 1.10 Å (108° apart), 1 O at 1.43 Å and 1 C at 1.51 Å (O–C–C 109°)", "C8 and C9": "2 H at 1.09 to 1.10 Å (106 to 107° apart) and 2 C at 1.51 to 1.53 Å (C–C–C 111 to 112°)", "H1, H2, H3, H4, H5, H6, H7, H8, H9, H10, H11 and H12": "1 C at 1.08 to 1.10 Å", "O": "2 C at 1.35 and 1.43 Å (117° apart)"}, "lowest_mixture_of_other_formulas": [{"formula": "CH4", "space_group": "I-43m", "share_of_atoms": 0.568, "formation_energy_eV_per_atom": -0.258, "structure_is_from": "the Materials Project"}, {"formula": "C", "share_of_atoms": 0.295}, {"formula": "H2O", "space_group": "R-3", "share_of_atoms": 0.136, "formation_energy_eV_per_atom": -1.067, "structure_is_from": "the Materials Project"}], "energy_above_that_mixture_meV_per_atom": 119}, "measured": ["Measured at 233 K: a = 6.849 Å, b = 8.040 Å, c = 8.248 Å, α = 70.98°, β = 67.81° and γ = 68.18° (Journal of Organic Chemistry, 2010; COD 4025806). The relaxed volume is 7.5% smaller. In the measured cell, the relaxed fractional coordinates put every atom but H within 0.10 Å of its measured place, and every H within 0.27 Å. A measured place of H is often rough, above all where it was found with X-rays, which hardly see H and put it too near the atom that it is bonded to.", "Measured: volume 8.66 Å³/atom (233 K, diffraction)."], "structure": {"cell": {"a": 6.794, "b": 7.845, "c": 8.055, "alpha": 70.3, "beta": 66.03, "gamma": 66.89}, "sites": [["C", "2i", 0.0447, 0.2967, 0.2579], ["C", "2i", 0.0544, 0.9897, 0.5634], ["C", "2i", 0.0573, 0.8345, 0.7168], ["C", "2i", 0.1531, 0.2805, 0.3811], ["C", "2i", 0.1591, 0.1291, 0.5312], ["C", "2i", 0.3294, 0.7254, 0.0756], ["C", "2i", 0.3616, 0.2396, 0.6324], ["C", "2i", 0.4384, 0.6689, 0.2259], ["C", "2i", 0.4549, 0.1853, 0.79], ["H", "2i", 0.0436, 0.4159, 0.1399], ["H", "2i", 0.1391, 0.8219, 0.8126], ["H", "2i", 0.194, 0.8593, 0.0857], ["H", "2i", 0.2317, 0.3865, 0.3566], ["H", "2i", 0.234, 0.3789, 0.6312], ["H", "2i", 0.2574, 0.6179, 0.0869], ["H", "2i", 0.3115, 0.6519, 0.3634], ["H", "2i", 0.3194, 0.1731, 0.9226], ["H", "2i", 0.4523, 0.7441, 0.9368], ["H", "2i", 0.4194, 0.9545, 0.2115], ["H", "2i", 0.4328, 0.4697, 0.7812], ["H", "2i", 0.4958, 0.2455, 0.498], ["O", "2i", 0.26, 0.1002, 0.6562]], "relaxed_in": "r²SCAN+rVV10", "before_relaxation": {"source": "a measured one from the Crystallography Open Database", "space_group": "P-1", "cell": {"a": 6.849, "b": 8.04, "c": 8.248, "alpha": 70.98, "beta": 67.81, "gamma": 68.18}, "sites": [["C", "2i", 0.0419, 0.2851, 0.2619], ["C", "2i", 0.0544, 0.9926, 0.5611], ["C", "2i", 0.0585, 0.8415, 0.7132], ["C", "2i", 0.1506, 0.2741, 0.3826], ["C", "2i", 0.1571, 0.1303, 0.529], ["C", "2i", 0.3272, 0.725, 0.0829], ["C", "2i", 0.359, 0.2418, 0.6299], ["C", "2i", 0.4354, 0.6713, 0.2303], ["C", "2i", 0.4541, 0.1899, 0.7832], ["H", "2i", 0.0395, 0.3833, 0.1615], ["H", "2i", 0.1305, 0.8305, 0.7948], ["H", "2i", 0.2172, 0.843, 0.0886], ["H", "2i", 0.2179, 0.3646, 0.3626], ["H", "2i", 0.2504, 0.3627, 0.6287], ["H", "2i", 0.2577, 0.633, 0.0991], ["H", "2i", 0.3237, 0.6586, 0.3471], ["H", "2i", 0.3364, 0.1821, 0.8968], ["H", "2i", 0.4378, 0.7331, 0.967], ["H", "2i", 0.4381, 0.9314, 0.2168], ["H", "2i", 0.4545, 0.4484, 0.7757], ["H", "2i", 0.4758, 0.2473, 0.5155], ["O", "2i", 0.257, 0.106, 0.6535]]}}, "notes_on_the_results": {"notes": ["DFT reaches this structure both by itself and after a learned potential has taken the relaxation's first steps. No distortion of lower symmetry was looked for, except any that an order of spins or orbitals brings, so the crystal may be unstable against one.", "Its volume ends 7% smaller than in the measured structure from which it began. The calculation leaves out thermal and zero-point expansion.", "The strongest bonds, judged by their lengths, form separate C₁₈H₂₄O₂ groups, and the shortest contact between those is H–H at 2.31 Å. Between atoms other than H it is O–O at 3.38 Å.", "No moments survive from a start with parallel spins.", "The band gap is indirect, from the zone-boundary point k = (0.5, 0, 0) to the zone-boundary point k = (0.5, 0.5, 0). The least direct gap lies at the zone-boundary point k = (0.5, 0.5, 0). Here k is in the reciprocal axes of the conventional cell."]}, "run_times": {"relaxation_and_ground_state": ["The learned potential PET-MAD, first guess at the structure, which DFT may not use (44 atoms): 57 s on 4 vCPUs (AMD EPYC).", "r²SCAN+rVV10 single point, 2 runs (44 atoms, 36 k-points, spin-polarised): 11 to 12 s each on 16 vCPUs (AMD EPYC).", "r²SCAN+rVV10 relaxation, 4 runs (44 atoms): from 11 s (3×3×3 k-mesh, 6 steps) to 22 s (36 k-points, 12 steps) on 16 vCPUs (AMD EPYC), summing to 59 s.", "r²SCAN+rVV10 single point with band energies, 2 runs (44 atoms, 36 k-points): 9 s (bands at 29 k-points) and 14 s (bands at 126 k-points) on 16 vCPUs (AMD EPYC).", "Together these used 32 vCPU-minutes."]}}